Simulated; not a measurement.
{"formula": "Rb3Mo2Br9", "space_group": "P6_3/mmc", "property": "band gap", "method": {"name": "HSE06, without phonons or spin–orbit coupling", "program": "dft", "known_error": "In our one test on a magnet of a 4d or 5d metal HSE06's gap was about 2 eV wider than the measured one, and in 44 magnetic insulators of 3d metals it missed by 0.7 eV on average."}, "notes": ["Whether the gap is direct is judged in the zone of the magnetic cell, which is twice as large as the crystal's primitive cell and folds its bands.", "Excitations within a partly filled d shell can absorb light far below this gap.", "An atomic sphere holds only a third to three quarters of a 4d or 5d ion's spin.", "The remaining notes are on the crystal's structure and ground state.", "r²SCAN+U+rVV10 can choose the wrong magnetic order, or give one to a crystal that really has none."], "caution": "The crystal's structure or ground state is in some doubt; see the notes after the results.", "values": {"band_gap_eV": 3.26, "gap_type": "direct", "least_direct_gap_eV": 3.26, "sizes_of_the_largest_moments_within_atomic_spheres_μB": {"Mo": 2.13}}, "structure": {"cell": {"a": 7.42, "c": 18.756}, "sites": [["Rb", "2b", 0, 0, 0.25], ["Rb", "4f", "1/3", "2/3", 0.0668], ["Mo", "4f", "1/3", "2/3", 0.6622], ["Br", "6h", 0.5013, 1.0026, 0.25], ["Br", "12k", 0.1677, 0.3354, 0.5868]], "relaxed_in": "r²SCAN+U+rVV10 (U = 2.7 eV on Mo)", "starting_structure": "a measured one from the Crystallography Open Database"}, "ground_state": {"method": "r²SCAN+U+rVV10", "program": "dft", "energy_above_hull_meV_per_atom": 0, "band_gap_eV": 3.01, "magnetic_order": "antiferromagnetic"}, "notes_on_the_results": {"notes": ["The remaining notes are on the crystal's structure and ground state.", "The gap in r²SCAN+U+rVV10 may be too narrow, but a U on Mo or W can also open a gap in a crystal that is really a metal.", "A U works against bonds between atoms of Mo or W, and favours moments in their place: in our tests with r²SCAN, it removed the pairs of MoO₂'s measured structure, and took the real La₂Mo₂O₇ from 9 to 67 meV per atom above the hull. Here such atoms have moments and lie near enough to bond, so those moments, the structure and any gap may be false, and the crystal may seem more stable than it is."]}, "run_times": {"this_property": ["HSE06 single point with band energies (56 atoms, 4 k-points, bands at 3 k-points, spin-polarised): 2.4 min on 32 vCPUs (AMD EPYC).", "PBEsol+U single point (56 atoms, 2 k-points, spin-polarised): 33 s on 4 vCPUs (AMD EPYC).", "HSE06 single point (56 atoms, 4 k-points, spin-polarised): 29 min on 32 vCPUs (AMD EPYC).", "Together these used 17 vCPU-hours."]}}